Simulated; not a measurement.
{"step": "CH3NH* → CH3N* + H*", "face": "Ir(111)", "about": "Part of a network of reactions for the thermal atomic layer deposition of Ir on itself. The slab was cut from the crystal at rev-vdW-DF2's lattice (a = 3.859 Å), and is 11.1 Å thick, with its lowest 67% of atoms held. In rev-vdW-DF2's tests of this slab with Cl, CO and an adatom, a finer k-mesh than the energies' moved an energy of adsorption by up to 0.02 eV (1.0%), a wider cell (where the site was the same) by 0.05 eV (2.3%), and more held layers by 0.06 eV (2.9%), where the percentages are of those energies' mean size.", "method": "Plane-wave PAW DFT in our DFT code. rev-vdW-DF2 made the structures and vibrations, from starts that learned potentials proposed, and r²SCAN+rVV10, optB88-vdW and RPBE are single points on those structures. optB88-vdW is close kin to rev-vdW-DF2, so their agreement shows little, and RPBE has no dispersion, so it binds large fragments too weakly. A star marks what is adsorbed. Each fragment is alone in its cell on a clean face, where a film that grows is crowded and rough. Energies are electronic, with no zero-point energy unless they say so. The slab is Ir96, with its lowest 64 atoms held, in a cell of 1.03 nm² by 27.5 Å, with a dipole correction. Its k-mesh is 2×2 shifted for structures and 3×3 shifted for energies, which are extrapolated from a Gaussian smearing of 0.2 eV. Each energy had a search for lower electronic states. rev-vdW-DF2's also tested for a magnet, and the other methods have spin only where it found one. Wavenumbers are with the slab held still, so by the reduced mass the stretch of a bond to one of its atoms is too low, by up to about half where that atom is much the lighter. Reactants and products are each at their lowest found, and apart, from runs that aren't among those timed here. Atoms count as bonded within 1.22 times the sum of their covalent radii plus 0.1 Å, and hollows of different stacking aren't told apart.", "search": "The learned potential PET-MAD began 18 scans and 40 guesses with the bonds half made, and refined the lowest, which it also tried at 24 other places. Another learned potential climbed from 32 copies of the lowest tops. DFT tried 3 of the lowest paths, and a lower one may exist. Moves between sites and conformers are taken to be faster than the step. One calculator jumped between all these structures, which is the likely cause of any warning on its trajectory's energy.", "known_errors": ["Against 15 barriers of small molecules on Ru, Rh, Ir and NiAl, derived from measurements (three are those of functionals that match molecular beams, one of them RPBE), the mean absolute error was 0.41 eV (46% of the mean size) in rev-vdW-DF2, 0.50 (55%) in r²SCAN+rVV10, 0.35 (39%) in optB88-vdW and 0.16 (18%) in RPBE. On average rev-vdW-DF2 put the 7 from the gas 0.56 eV (77%) too low, the 5 splittings on the surface 0.29 eV (31%) too low and the 3 recombinations 0.28 eV (22%) too high. In rev-vdW-DF2, 29 differences between them of over 0.2 eV (0.87 on average) were 58% off, and 86% had the right sign. So rev-vdW-DF2 missed our pass mark (0.2 eV and 25%, with differences under 50% off and 85% right in sign). RPBE met it. Trends between faces are barely tested. No measured case had a halogen, a precursor or a large ligand, or was on Mo or a silicide.", "A random 162 steps were searched again on PET-MAD alone, about three times as hard and from another seed. In rev-vdW-DF2 its top was over 0.1 eV lower (about 14% of a typical barrier) in 24, and that much higher in 11. Only 10 of the lower ones were converged saddles that lead to the products, and those were at most 0.5 eV lower.", "As a test of the program alone, VASP made r²SCAN+rVV10 single points on the same structures for 1099 steps of smaller fragments without spin. Its barriers differed from our DFT code's by a mean 0.004 eV (0.6% of their mean size), and by at most 0.03."], "outcome": "The top is a saddle that was converged on DFT's forces, with a negative curvature along its mode. DFT relaxations from its two sides gave the structures before and after it. Those could stop at 0.05 eV/Å, so either may be a shelf and no true minimum.", "top_above_the_reactants_eV": {"rev-vdW-DF2": 0.9, "r²SCAN+rVV10": 0.92, "optB88-vdW": 0.96, "RPBE": 0.97, "range": "0.07 eV, 7% of their mean size (0.06 eV without RPBE)"}, "reaction_energy_eV": {"rev-vdW-DF2": -0.46, "r²SCAN+rVV10": -0.5, "optB88-vdW": -0.43, "RPBE": -0.42, "range": "0.08 eV, 18% of their mean size (0.07 eV without RPBE)", "signs": "agree"}, "rates": {"about": "By transition-state theory, at kT/h over the highest in free energy of the top and the two sides, with no tunnelling, diffusion or count of equivalent paths. Where two fragments meet, a constant is per site, and is to be multiplied by both coverages. The adsorbate's atoms vibrate harmonically on a rigid slab, with imaginary modes and those under 50 cm⁻¹ raised to that, which understates the entropy of what is loosely bound.", "°C": [200, 300, 400], "forward": {"rev-vdW-DF2_zero_point_change_to_the_top_eV": -0.17, "rev-vdW-DF2_prefactor_over_the_top_at_300_°C_per_s": "1.0e+13", "log10_rate_constant_per_s": {"rev-vdW-DF2": [5.1, 6.6, 7.6], "r²SCAN+rVV10": [5.0, 6.4, 7.5], "optB88-vdW": [4.5, 6.1, 7.2], "RPBE": [4.5, 6.0, 7.1], "range": [0.6, 0.6, 0.5], "range_without_RPBE": [0.6, 0.5, 0.4]}}, "backward": {"rev-vdW-DF2_zero_point_change_to_the_top_eV": -0.04, "rev-vdW-DF2_prefactor_over_the_top_at_300_°C_per_s": "8.0e+12", "log10_rate_constant_per_s": {"rev-vdW-DF2": [-1.2, 1.3, 3.0], "r²SCAN+rVV10": [-1.8, 0.8, 2.6], "optB88-vdW": [-1.6, 1.0, 2.8], "RPBE": [-1.4, 1.1, 2.9], "range": [0.6, 0.5, 0.4], "range_without_RPBE": [0.6, 0.5, 0.4]}}}, "in_rev-vdW-DF2": {"apart": {"CH3NH*": "N to 2 Ir", "CH3N*": "N to 3 Ir", "H*": "H to 1 Ir"}, "along_the_path": {"before": {"eV_against_the_top_on_the_structures_mesh": -0.89, "parting_N5–H6_Å": 1.03, "bonded": "N to 2 Ir"}, "top": {"eV_against_the_top_on_the_structures_mesh": 0.0, "parting_N5–H6_Å": 1.37, "bonded": "N to 3 Ir; H to 1 Ir"}, "after": {"eV_against_the_top_on_the_structures_mesh": -1.24, "parting_N5–H6_Å": 2.51, "bonded": "N to 3 Ir; H to 1 Ir"}}, "at_the_top": {"bonds_to_the_slab_Å": {"N5–Ir(s)": [2.04, 2.04, 2.28], "H6–Ir(s)": [1.7]}, "own_bonds_Å": {"C1–H2": 1.1, "C1–H3": 1.1, "C1–H4": 1.1, "C1–N5": 1.48}, "bader_charge_e": -0.28, "bader_charges_e": {"C1": 0.31, "H2": 0.04, "H3": 0.04, "H4": 0.06, "N5": -0.86, "H6": 0.13}, "work_function_eV": {"clean": 5.75, "with_it": 4.97}, "d_band_centre_of_the_bonded_atoms_when_clean_eV": -2.13, "largest_move_of_a_slab_atom_Å": 0.1, "wavenumbers_cm-1": "1080i 136 175 216 313 347 476 529 977 1081 1087 1375 1416 1421 1881 2934 3011 3027", "structure_Å": "C1 0.00 0.00 2.87; H2 -0.91 -0.39 3.35; H3 0.90 -0.40 3.36; H4 0.00 1.10 2.92; N5 0.00 -0.37 1.43; H6 0.01 -1.72 1.69; Ir(s) 0.01 -2.19 0.06; Ir(s) -1.40 0.27 0.09; Ir(s) 1.40 0.26 0.08"}}, "run_times": ["a search for a fragment's poses with the learned potential PET-MAD (102 atoms): 280 s on 16 vCPUs (AMD EPYC).", "a search for a step's saddles with the learned potential PET-MAD (102 atoms): 2,103 s on 16 vCPUs (AMD EPYC).", "rev-vdW-DF2 search for a saddle and its ends in our DFT code, with the learned potential PET-MAD choosing the steps (102 atoms): 1,398 s on 16 vCPUs (AMD EPYC).", "rev-vdW-DF2 relaxation of a slab in our DFT code (96 atoms): 58 s on 16 vCPUs (AMD EPYC).", "rev-vdW-DF2 single point on a slab in our DFT code, with a search for lower electronic states, 3 runs (96 to 102 atoms): 30 to 677 s each on 16 vCPUs (AMD EPYC).", "r²SCAN+rVV10 single point on a slab in our DFT code, with a search for lower electronic states, 2 runs (96 to 102 atoms): 206 to 359 s each on 16 vCPUs (AMD EPYC).", "optB88-vdW single point on a slab in our DFT code, with a search for lower electronic states, 2 runs (96 to 102 atoms): 52 to 103 s each on 16 vCPUs (AMD EPYC).", "RPBE single point on a slab in our DFT code, with a search for lower electronic states, 2 runs (96 to 102 atoms): 39 to 97 s each on 16 vCPUs (AMD EPYC).", "searches for saddles and their ends with a learned potential, and not DFT (102 atoms): 16 s on one shared H100.", "rev-vdW-DF2 force constants of an adsorbate by finite differences in our DFT code (102 atoms): 981 s on 16 vCPUs (AMD EPYC)."]}